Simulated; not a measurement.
{"material": "amorphous Mo₆₈Ni₁₈P₁₄", "nominal_atomic_percent": {"Mo": 68.0, "Ni": 18.0, "P": 14.0}, "how_its_cells_were_made": "The learned potential PET-MAD-S 1.6 cooled 6 melts of about 100 atoms (starting temperature 2100 to 2500 K) at 23 to 27 K/ps, with its pressure corrected to DFT's, to 45% of their starting temperature, and then to 300 K in a few ps. VASP, in r²SCAN at one k-point, without spin, then relaxed each glass's atoms and volume at 0 K. So fast a quench leaves more disorder than a real glass has, and the composition may really crystallise or unmix.", "cells": 6, "density": {"method": "The volume that VASP's r²SCAN gave after the learned potential's quench.", "known_error": "Against 31 measured amorphous metals it was 3% high on average, and its root-mean-square error in a change was 9%.", "g_per_cm3": 9.25}, "resistivity": {"method": "Calculated by the Kubo–Greenwood formula, in r²SCAN without spin, by our plane-wave PAW DFT code, at 500 eV on a shifted 3×3×3 mesh. The formula's delta function is broadened to a half-width of 0.1 eV at 1/e of its height. The cells' conductivities are averaged over the axes and then over the cells. The structure is VASP's relaxed one, with no thermal motion, so the temperature enters only by the Fermi function. Spin–orbit coupling, localisation beyond the cell, and a real sample's impurities, voids and surfaces are left out.", "known_error": "It narrowly missed our bar on 93 measured amorphous metals with under 40% of Mn, Fe and Co. It was about 10% low on average, and the root-mean-square error of the logarithm was 26% (32% among films), against 53% for one constant. By a split made afterwards, the 71 that are based on transition metals give 21% against 28%, with 83% of clearly different pairs in the right order, where our bar is 85%. All ten that measure over 300 µΩ cm came out at 0.4 to 0.7 of that. Only one of the 93 held nitrogen, and none was a boride or phosphide of an early transition metal.", "numerical_tests": "In tests on other cells, a 4×4×4 mesh moved seven resistivities by −2 to +7%. In PBEsol, 200 atoms moved three glasses' by about 1%, and raised a better conductor's by 19%. Our own sum on VASP's matrix elements agreed within 3% in three cells, in r²SCAN and PBEsol.", "cautions": ["Some of these results are doubtful; see the notes after them."], "at_300_k_microohm_cm": 139.0, "its_standard_error_over_the_cells": 2.0, "by_cell_microohm_cm": {"1": 143.0, "2": 135.0, "3": 143.0, "4": 142.0, "5": 141.0, "6": 130.0}, "at_other_broadenings_microohm_cm": {"0.05 eV": 142.0, "0.2 eV": 134.0, "0.4 eV": 128.0}, "notes_on_the_results": {"cautions": ["In cells 1, 3 and 5, the program found no broadening at which the conductivity is level at 300 K.", "Among the checked alloys that were calculated at 100 to 200 µΩ cm, one constant did as well as this method (22%), so a small difference from another such alloy may not be real."]}}, "thermal_conductivity": {"method": "The electrons' part is from the same Kubo–Greenwood sums, in r²SCAN without spin, by our plane-wave PAW DFT code. The vibrations' part is by the harmonic theory of Allen and Feldman, in r²SCAN without spin, by our plane-wave PAW DFT code. That relaxed the atoms of cells 1 and 2 again, and found the force constants by perturbation theory, at 500 eV and Γ with the levels smeared by 0.2 eV. They were interpolated to 4×4×4 wavevectors, and the theory's delta function was given a standard deviation of 0.59 to 0.6 meV. The structure is frozen at every temperature. Anharmonicity and the long free paths of sound waves are left out.", "known_error": "It failed our check on 17 totals from laboratories, with a root-mean-square error of the logarithm of 44%, against 42% for a guess from one resistivity for all. Without one paper's three Fe–Sn films, whose values are indirect, those are 27 and 39%. By a split made afterwards, the seven non-magnetic ones, all bulk glasses of Zr or Pd, give 9 and 15%, but are too few to judge by. The electrons' part has the resistivity's error. In five non-magnetic glasses the vibrations' part was 0.4 to 0.8 of what the measured total leaves after the Wiedemann–Franz law. Only room temperature was compared.", "total_at_300_k_w_per_m_k": 6.08, "electrons_part_at_300_k_w_per_m_k": 5.34, "their_lorenz_number_v2_per_k2": 2.47e-08, "vibrations_part_at_300_k_w_per_m_k": 0.74, "total_by_temperature_w_per_m_k": {"100 K": 2.31, "150 K": 3.3, "200 K": 4.24, "250 K": 5.16, "300 K": 6.08, "400 K": 7.92, "500 K": 9.78, "600 K": 11.7}}, "thermopower": {"method": "The same Kubo–Greenwood sums, in r²SCAN without spin, by our plane-wave PAW DFT code.", "known_error": "It isn't converged in the mesh or the broadening, and halving or doubling that flipped its sign in about a third of 270 alloys. In three papers' nine glasses, eight of them based on Ca or Ga, its sign was right, and its root-mean-square error was 4 µV/K, against 6 for guessing zero. It didn't follow their changes with composition.", "at_300_k_microvolt_per_k": 1.1, "its_standard_error_over_the_cells": 0.9, "at_other_broadenings_microvolt_per_k": {"0.05 eV": -0.8, "0.2 eV": 0.6}}, "density_of_states": {"method": "Our sums over the same levels, in r²SCAN without spin, by our plane-wave PAW DFT code, each broadened by exp(−x²/s²) with s = 0.15 eV, and counting both spins.", "known_error": "It wasn't checked against measurements. A measured Sommerfeld coefficient is larger than the bare one, by the electrons' coupling to vibrations and spins.", "at_the_fermi_level_per_ev_and_atom": 0.73, "bare_sommerfeld_coefficient_mj_per_k2_and_mole_of_atoms": 1.7, "by_depth_below_the_fermi_level_per_ev_and_atom": {"0.5 eV": 0.87, "1 eV": 1.05, "1.5 eV": 1.17, "2 eV": 1.28, "2.5 eV": 1.37, "3 eV": 1.38, "3.5 eV": 1.23, "4 eV": 1.04, "4.5 eV": 0.83, "5 eV": 0.34, "5.5 eV": 0.42, "6 eV": 0.46, "6.5 eV": 0.41, "7 eV": 0.31, "7.5 eV": 0.11, "8 eV": 0.0}}, "thermodynamics": {"method": "Our harmonic sums over the modes of cells 1 and 2, in r²SCAN without spin, by our plane-wave PAW DFT code, at constant volume and with no part for electrons or spins.", "known_error": "They weren't checked against measurements. They leave out anharmonicity, expansion, the glass transition and the configurational entropy.", "heat_capacity_j_per_g_k": {"100 K": 0.177, "150 K": 0.232, "200 K": 0.261, "250 K": 0.277, "300 K": 0.286, "400 K": 0.297, "500 K": 0.302, "600 K": 0.305}, "vibrational_entropy_at_300_k_j_per_k_and_mole_of_atoms": 30.8, "zero_point_energy_mev_per_atom": 36.1}, "run_times": ["r²SCAN ground state and Kubo–Greenwood sums in our DFT code, 6 runs (100 atoms): 242 to 274 s each on 16 vCPUs (AMD EPYC).", "r²SCAN relaxation, perturbation theory and Allen–Feldman sums in our DFT code, 2 runs (100 atoms): 738 to 779 s each on 16 vCPUs (AMD EPYC)."]}